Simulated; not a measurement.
{"formula": "HfCo2Zn", "space_group": "Fm-3m", "property": "magnetic ground state among collinear orders", "method": {"name": "r²SCAN", "program": "dft", "known_error": "On metals of V to Ni other than oxides and halides in our tests, it told rightly whether a magnet has a net moment or is an antiferromagnet in 82 of 96, made strong magnets' net moments 14% too large on average, and gave moments to 13 of 22 that have no magnetic order. Its competing phases and elements may have used any of our builds. Put on one zero, their energies agreed within 0.13 meV per atom in nine of ten, but about one magnetic run in fifty ended in another state."}, "notes": ["The moments are spins alone, and a site's is that within a sphere whose radius is about 0.4 of its atom's shortest bond.", "The values with spin–orbit coupling rest on a further run, with no atom moved and the spins started along c. All the others leave it out.", "Plain r²SCAN's moments in the antiferromagnetic metals that we tested were about right where the measured ones are large, but 1 to 2 μB too high where those are about 2 μB or less. Plain r²SCAN also gives moments, small or large, to many metals that have no magnetic order."], "caution": "Some of these results are doubtful; see the notes after them.", "values": {"magnetic_order": "antiferromagnetic", "kind_of_order_is_decided_in_this_method": true, "net_moment_μB_per_formula_unit": 0.0, "site_moments_μB": {"Co": [1.18, -1.18]}, "with_spin_orbit": {"sizes_of_spin_moments_μB": {"Co": 1.17}}, "without_it_on_the_same_k_points": {"sizes_of_spin_moments_μB": {"Co": 1.18}}, "list_of_orders": [{"order": "the ground state's order (spins opposed in 1/3 of the Co–Co pairs at 2.97 Å)", "energy_meV_per_magnetic_atom": -48}, {"order": "spins opposed in all of the Co–Co pairs at 2.97 Å (0.4 μB on Co)", "energy_meV_per_magnetic_atom": -0.7}, {"order": "no moments", "energy_meV_per_magnetic_atom": 0}]}, "structure": {"cell": {"a": 6.009}, "sites": [["Hf", "4a", 0, 0, 0], ["Co", "8c", 0.25, 0.25, 0.25], ["Zn", "4b", 0.5, 0.5, 0.5]], "relaxed_in": "r²SCAN", "starting_structure": "a calculated one from the Open Quantum Materials Database"}, "ground_state": {"method": "r²SCAN", "program": "dft", "energy_above_hull_meV_per_atom": 0}, "notes_on_the_results": {"notes": ["By their coarse meshes of k-points, the list's energies can be several meV off.", "Spins are opposed in 1/3 of the Co–Co pairs at 3.00 Å and in 2/3 at 4.25 Å. The spins form alternating (100) layers, 3.0 Å apart.", "This is the lowest state found from eight collinear starts. The list's distances and energies, per Co, are from rougher runs with fewer k-points, on the structure relaxed from parallel spins. With the two compared states relaxed and with the full k-points, this state lies 68 meV per Co below the state without moments.", "In its magnetic order, a distortion strains the crystal by up to 2.1%, which is averaged out in the structure that is given."]}}